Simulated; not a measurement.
{"formula": "Ta5Ru", "space_group": "P4/mmm", "property": "Mössbauer parameters", "of": {"nucleus": "99Ru"}, "method": {"name": "r²SCAN", "program": "dft", "known_error": "In our tests its isomer shifts missed 11 measured ones by 0.06 mm/s on average, of a range of 1.9."}, "notes": ["The parameters are for atoms at rest. Velocities are for the γ ray of 89.4 keV. The coupling is eQVzz, for the excited level's tabulated quadrupole moment Q of +231 mb (Stone, IAEA, INDC(NDS)-0833, 2021).", "The isomer shift is against Ru metal, from the density at the nucleus by a straight line that is fitted to the measured shifts of 11 sites. Four of those are complex ions, which we calculated in salts of our own choice. We haven't compared this nucleus's calculated couplings with measured ones.", "Spin–orbit coupling is left out, which can move the gradients at and beside Ta. In our tests it moved some heavy elements' by next to nothing, and Bi's in Bi₂Se₃ by over half."], "caution": "The crystal's structure or ground state is in some doubt; see the notes after the results.", "values": {"sites": {"Ru": {"isomer_shift_mm_per_s": -0.04, "quadrupole_coupling_mm_per_s": -0.6, "Vzz_1e21_V_per_m2": -7.75, "asymmetry": 0, "Vzz_axis": "along c"}}}, "structure": {"cell": {"a": 3.22, "c": 9.949}, "sites": [["Ta", "1a", 0, 0, 0], ["Ta", "2g", 0, 0, 0.3415], ["Ta", "2h", 0.5, 0.5, 0.1699], ["Ru", "1d", 0.5, 0.5, 0.5]], "relaxed_in": "r²SCAN", "starting_structure": "a calculated one from the Alexandria database"}, "ground_state": {"method": "r²SCAN", "program": "dft", "energy_above_hull_meV_per_atom": 20, "magnetic_order": "none"}, "notes_on_the_results": {"notes": ["By Löwdin's projections, Ru's d orbitals hold 7.33 electrons, and dxy + dx²−y² − (dxz + dyz)/2 − dz² is +0.01, with z along the axis of Vzz. These counts move charge from anions to cations, so they compare only between sites with like neighbours, and to about 0.03 electron. A positive imbalance makes Vzz more positive, but uneven p orbitals, which aren't counted, often outweigh it.", "The remaining notes are on the crystal's structure and ground state.", "The crystal lies 20 meV per atom above another structure of this formula, one from Alexandria in space group C2/m."]}, "run_times": {"this_property": ["r²SCAN single point with electric field gradients (6 atoms, 3,888 k-points): 8 s on 16 vCPUs (AMD EPYC).", "r²SCAN single point with electric field gradients (6 atoms, 1,800 k-points): 17 s on 4 vCPUs (Intel Xeon).", "r²SCAN single point (6 atoms, 864 k-points): 14 s on 4 vCPUs (Intel Xeon).", "Together these used 4.2 vCPU-minutes."]}}